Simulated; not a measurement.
{"formula": "AgCuS4", "space_group": "P2/c", "property": "relaxed structure and formation energy", "method": {"name": "r²SCAN", "program": "dft", "known_error": "On compounds other than oxides and halides in our tests, it missed measured formation enthalpies by 0.06 eV per atom and volumes by 1.6% on average. Its competing phases and elements may have used one too. Put on one zero, their energies agreed within 0.13 meV per atom in nine of ten, but about one magnetic run in fifty ended in another state."}, "notes": ["A learned potential took the relaxation's first steps, and DFT finished it. No distortion of lower symmetry was looked for, except any that an order of spins or orbitals brings, so the crystal may be unstable against one.", "The hull is built from a list of measured and predicted phases of these elements, in the same method. Most of those were relaxed by a learned potential and then loosely by DFT, which in a few left the potential's cell as it was.", "In our tests the cohesive energies of 22 transition metals missed by 0.4 eV per atom on average, and a compound carries its elements' errors in proportion.", "A label such as S1 counts that element's sites, in the structure's order.", "The formation energy is relative to fcc Ag, fcc Cu and orthorhombic S₈.", "Our list of phases has no other structure of this formula, so none was compared.", "r²SCAN puts Cu's and Ag's filled d levels too high, so such a compound's gap is typically 0.6 to 1.1 eV too narrow, and can close."], "caution": "Some of these results are doubtful; see the notes after them.", "values": {"formation_energy_eV_per_atom": -0.081, "energy_above_hull_meV_per_atom": 57, "cohesive_energy_eV_per_atom": 3.18, "band_gap_eV": 0.0, "states_at_fermi_level_per_eV_per_atom": 0.05, "unenhanced_sommerfeld_coefficient_mJ_per_K2_per_mol_of_atoms": 0.11, "density_g_per_cm3": 4.27, "volume_Å3_per_atom": 19.4, "magnetic_order": "none", "dimensions_of_bonding": 3, "is_polar": false, "nearest_neighbours_Å": {"S–S": 2.06, "Cu–S": 2.24, "Ag–S": 2.53}, "neighbours": {"Ag": "6 S (2 at 2.53, 2 at 2.66 and 2 at 3.08 Å) [2 more S at 3.64 Å]", "Cu": "4 S (2 at 2.24 and 2 at 2.26 Å) [CuS₄ square, angles 86 to 94°]", "S1": "1 S at 2.06 Å, 1 Cu at 2.26 Å (S–S–Cu 111°) and 2 Ag at 2.66 and 3.08 Å", "S2": "1 S at 2.06 Å, 1 Cu at 2.24 Å (S–S–Cu 105°) and 1 Ag at 2.53 Å"}, "shortest_distances_of_other_pairs_Å": {"Ag–Cu": 3.91}, "lowest_mixture_of_other_formulas": [{"formula": "AgS2", "space_group": "Pa-3", "share_of_atoms": 0.5, "formation_energy_eV_per_atom": -0.08, "structure_is_by_analogy": true}, {"formula": "CuS", "space_group": "R-3m", "share_of_atoms": 0.333, "formation_energy_eV_per_atom": -0.293, "structure_is_from": "our own calculations"}, {"formula": "S", "share_of_atoms": 0.167}], "energy_above_that_mixture_meV_per_atom": 57}, "structure": {"cell": {"a": 7.837, "b": 4.089, "c": 8.502, "beta": 121.31}, "sites": [["Ag", "2e", 0, 0.0081, 0.25], ["Cu", "2b", 0.5, 0.5, 0], ["S", "4g", 0.2321, 0.4364, 0.2125], ["S", "4g", 0.3039, 0.1709, 0.0495]], "relaxed_in": "r²SCAN", "before_relaxation": {"source": "a calculated one from the Alexandria database", "space_group": "P2/c", "cell": {"a": 7.901, "b": 4.176, "c": 8.523, "beta": 121.42}, "sites": [["Ag", "2e", 0, 0.0091, 0.25], ["Cu", "2b", 0.5, 0.5, 0], ["S", "4g", 0.2303, 0.434, 0.2119], ["S", "4g", 0.3037, 0.1742, 0.0499]]}}, "notes_on_the_results": {"notes": ["The states at the Fermi level are averaged over about 0.1 eV. Its bands overlap so little that this average may be what gives it most of them, so they and the Sommerfeld coefficient are only rough.", "Through its 6 S, Ag shares edges with 2 Ag and 2 Cu, and corners with 2 Cu. Through its 4 S, Cu shares edges with 2 Ag, and corners with 2 Ag.", "The CuS in the mixture lies 8 meV per atom below a measured form, which is in space group P6_3/mmc (COD 9009723).", "No lower state came from starting with parallel spins.", "It has no gap, as the valence and conduction bands overlap, by at least 0.05 eV."]}, "run_times": {"relaxation_and_ground_state": ["The learned potential PET-MAD, first guess at the structure, which DFT may not use (12 atoms): 14 s on 4 vCPUs (AMD EPYC).", "r²SCAN single point, 2 runs (12 atoms): 11 s (144 k-points, light settings) and 15 s (48 k-points, spin-polarised) on 4 vCPUs (AMD EPYC).", "r²SCAN single point, 3 runs (12 atoms): from 8 s (144 k-points, spin-polarised, light settings) to 11 s (360 k-points) on 16 vCPUs (AMD EPYC), summing to 29 s.", "r²SCAN relaxation (12 atoms, 168 k-points, 5 steps): 15 s on 16 vCPUs (Intel Xeon).", "r²SCAN single point with band energies, 3 runs (12 atoms, 200 k-points): from 9 s (bands at 10 k-points) to 18 s (bands at 288 k-points) on 16 vCPUs (AMD EPYC), summing to 37 s.", "Together these used 24 vCPU-minutes."]}}